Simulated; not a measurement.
{"property": "XPS core-level shifts at a defect", "host": "SiGe, ordered as zinc blende (the real alloy is random)", "formula": "SiGe", "space_group": "F-43m", "defect": "a vacancy of Si next to an interstitial H", "symbol": "v_Si–H_i(-3)", "charge": -3, "series": ["Core-level shifts of the host's atoms around an interstitial guest next to a vacancy of Si in SiGe, ordered as zinc blende (the real alloy is random)"], "method": "Every value is calculated by DFT, and not measured, in the plane-wave PAW program VASP 6.6.1. The cell has 216 sites, on a lattice from r²SCAN in our DFT code, with one mean-value k-point, a cutoff of 410 eV, a finer grid for the density than usual and the PAW files Ge_GW, H and Si_GW. The Ge that gets a hole has Ge_d_GW instead, whose d shell is in the valence, both with the hole and without, but not in the relaxation or the table of atoms. The start is the lowest state of this charge in an earlier search of many sites, shapes and spins, in r²SCAN and HSE06. Its relaxation is in the meta-GGA r²SCAN, as a closed shell. That state's bonds, charges and core levels are used to choose at most three atoms, within 5.5 Å of the defect. On that structure, r²SCAN, the screened hybrid HSE06 and the GGA PBEsol give each one's binding energy as the difference of two total energies (ΔSCF), without and with a whole core hole. Its electron leaves the cell, the valence electrons relax, and the atoms and the other core electrons are held. The hole has no spin, and there is no spin–orbit coupling. Such an energy holds a constant of the PAW file, so only its shift is given, from a reference in the same supercell. Our own code aligns each cell with the perfect one by its far atoms' core levels, and takes out the potential of a charged defect's images, as Kumagai and Oba's point charges (Phys. Rev. B 89, 195205) in the crystal's calculated static permittivity. Bader charges are from critic2, with the smooth valence density summed in the whole density's basins, so they can differ from all-electron ones. The warm-ups start from neutral atoms' density, which in a charged cell draws a harmless warning from VASP's mixer (BRMIX).", "definitions": "A positive shift is to a higher binding energy. It's that between two peaks of one sample, with one Fermi level, in the limit of few defects. A defect that moves the Fermi level also moves all the peaks together, which isn't counted. A charged defect's own potential is counted, with no screening by free carriers or by a nearby defect of the other sign. The initial-state part is from the Kohn–Sham core level in the ground state, and the screening part is the rest, which is negative where the electrons screen the hole better than at the reference. The final state is the one that an SCF with a closed shell reached, and there are no satellites, widths or intensities. Few atoms lie beside a dilute defect, so a shift doesn't show that its peak could be seen. A small v is a vacancy.", "lab_check": "This method missed its lab check, whose mark was a mean miss of 25%. On 36 shifts of a host's atom with one or two known bonds changed, r²SCAN's mean miss was 0.63 eV, or 56% of the measured shifts' mean size (59% in HSE06 and 52% in PBEsol). Of the 34 that were measured at 0.3 eV or more, it gave 33 the right sign and 1 almost no shift, but it gave the smaller shift of Si–H in silicon the wrong sign. All are lines of O, C, Si, Ge or As, so no metal's line was checked, and none was measured at a lone defect in a bulk crystal. They are of the same bond at a surface, at an interface or in a film, where its strain, screening and charge differ. Our shift was too large in 13 of the 14 where our defect was charged (mostly O–H), and too small in 15 of the 22 where it was neutral. On 6 shifts between two forms of a guest, mostly in heavily doped or implanted samples, r²SCAN's mean miss was 2.55 eV (89%), with every sign right. Most of that miss is from two shifts in SiO₂ between forms of opposite charge, which it made about 2.5 times too large.", "known_error": "In our tests in r²SCAN, a cell about twice as large moved 35 shifts at 16 charged defects by a mean 0.02 eV (1.5% of their mean size) and at most 0.08, and 12 shifts at 6 neutral ones by a mean 0.04 eV (6%) and at most 0.15, at a deep defect in silicon. A cutoff of 600 eV with harder PAW files for the light elements moved 20 shifts by a mean 0.01 eV (0.7%). Like atoms' core levels in the perfect cells differ by up to 0.04 eV, and mostly by under 0.01, so a shift of under 0.1 eV means little. Searching 61 defects again, with three times the random moves, found a lower state at 7 of their 183 stable charges (4%).", "notes": ["In r²SCAN 0.13 electrons lie in Bader basins with no nucleus, in the vacancy or in bonds, and no atom's charge counts them.", "H has no core level.", "With one k-point, atoms that should be alike beside a deep defect in silicon can differ in their places and shifts, and the most shifted of them is the one given. This host's narrow gap probably gives it the same error.", "In our tests on a few gas molecules, the frozen core of this PAW file for Si made Si 2p shifts about 10% larger than all-electron ΔSCF's in PySCF with bonds to F or Cl, and about 20% with bonds to O."], "lines": [{"line": "Ge 2p", "atom": "Ge2", "which": "the Ge whose bonds the defect changes most, or one of several such, which is on or near a site of its own, 1.5 Å from the nearest part of the defect", "neighbours_in_r²SCAN": "1 H at 1.54 Å and 3 Si at 2.38 to 2.39 Å", "Bader_charge_in_r²SCAN_e": -0.03, "against": "the line of Ge in the perfect crystal", "note": "With the hole the far atoms feel only part of the charge that they do of a hole in the perfect crystal (-50% in PBEsol). So some charge may have fallen towards that hole, or another final state may lie close by, and this shift is less sure.", "shift_eV": {"r²SCAN": -0.8, "HSE06": -0.82, "PBEsol": -0.74}, "agreement_between_methods": "The three methods agree on the sign. They span 0.08 eV, or 10% of their mean size.", "parts_in_r²SCAN_eV": {"initial_state": -0.86, "screening": 0.06}, "alignment_and_images_included_in_r²SCAN_eV": -0.59, "reference_sites_in_r²SCAN": [{"neighbours": "4 Si at 2.40 Å", "Bader_charge_e": -0.35}]}, {"line": "Ge 2p", "atom": "Ge5", "which": "of the Ge at and around the defect, the one with the largest initial-state shift, which is on or near a site of its own, 2.0 Å from the nearest part of the defect", "neighbours_in_r²SCAN": "3 Si at 2.42 to 2.43 Å", "Bader_charge_in_r²SCAN_e": -0.1, "against": "the line of Ge in the perfect crystal", "shift_eV": {"r²SCAN": -1.62, "HSE06": -1.62, "PBEsol": -1.46}, "agreement_between_methods": "The three methods agree on the sign. They span 0.16 eV, or 10% of their mean size.", "parts_in_r²SCAN_eV": {"initial_state": -1.59, "screening": -0.03}, "alignment_and_images_included_in_r²SCAN_eV": -0.59, "reference_sites_in_r²SCAN": [{"neighbours": "4 Si at 2.40 Å", "Bader_charge_e": -0.35}]}, {"line": "Si 2p", "atom": "Si17", "which": "of the Si at and around the defect, the one with the largest initial-state shift, which is on or near a site of its own, 3.8 Å from the nearest part of the defect", "neighbours_in_r²SCAN": "4 Ge at 2.40 to 2.42 Å", "Bader_charge_in_r²SCAN_e": 0.32, "against": "the line of Si in the perfect crystal", "shift_eV": {"r²SCAN": -0.92, "HSE06": -0.94, "PBEsol": -0.86}, "agreement_between_methods": "The three methods agree on the sign. They span 0.08 eV, or 9% of their mean size.", "parts_in_r²SCAN_eV": {"initial_state": -0.9, "screening": -0.02}, "alignment_and_images_included_in_r²SCAN_eV": -0.57, "reference_sites_in_r²SCAN": [{"neighbours": "4 Ge at 2.40 Å", "Bader_charge_e": 0.35}]}], "structure_in_r²SCAN": {"shape": "One H lies between the sites, with 1 Ge at 1.54 Å. A 4-fold site of Si is empty, 1.01 Å from the H.", "largest_force_eV_per_Å": 0.03, "triplet_above_the_closed_shell_at_this_structure_and_k_point_eV": 0.57, "primitive_cell_Å": ["2.7734 -2.7734 0.0000", "-2.7734 0.0000 -2.7734", "2.7734 2.7734 0.0000"], "supercell_matrix": [[3, 6, 3], [3, 0, 3], [3, 0, -3]], "nearest_image_Å": 16.6}, "run_times": ["r²SCAN relaxation in VASP, with core levels and a triplet's single point (216 atoms): 1,334 s on 16 vCPUs (AMD EPYC).", "r²SCAN relaxation of the perfect cell in VASP, with core levels (216 atoms): 697 s on 16 vCPUs (AMD EPYC).", "r²SCAN single point in VASP, and its Bader charges in critic2, 2 runs (216 atoms): 684 to 859 s each on 16 vCPUs (AMD EPYC).", "r²SCAN single points without a core hole and with each, in VASP, from a semilocal warm-up, 5 runs (216 atoms): 717 to 1,031 s each on 16 vCPUs (AMD EPYC, Intel Xeon).", "HSE06 single point without a core hole, in VASP, from a semilocal warm-up, 5 runs (216 atoms): 1,448 to 1,866 s each on 16 vCPUs (AMD EPYC, Intel Xeon).", "HSE06 single point with a core hole, in VASP, from a semilocal warm-up, 5 runs (216 atoms): 1,532 to 2,494 s each on 16 vCPUs (AMD EPYC, Intel Xeon).", "PBEsol single points without a core hole and with each, in VASP, from a semilocal warm-up, 5 runs (216 atoms): 280 to 767 s each on 16 vCPUs (AMD EPYC, Intel Xeon).", "PBEsol single point without a core hole, in VASP, from a semilocal warm-up (216 atoms): 227 s on 16 vCPUs (Intel Xeon)."]}